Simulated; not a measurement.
{"formula": "AuAsSe", "space_group": "Cm", "property": "lattice thermal conductivity", "of": {"temperature_K": 300}, "method": {"name": "the phonons' Boltzmann equation with three-phonon, four-phonon and isotope scattering but none by electrons, and wave-like tunnelling between branches, on forces from r²SCAN+rVV10", "program": "The DFT code, phono3py 4.13 and FourPhonon 1.3, with our own scripts for the force constants", "known_error": "In our test on six metals, against the lattice's part in published calculations that have the electrons' scattering, three came within 15% and three were about 2 to 4 times too high, and four carbides and nitrides that we checked for their high values were 4 to 9 times too high."}, "notes": ["The conductivity is a mean over directions, for the perfect lattice as it is at 0 K, whether or not that survives to this temperature.", "The force constants were fitted to the forces in 252 randomly displaced supercells, without the long-range forces of Born charges, which need a gap.", "Across weak bonds the value is the least sure: in three layered crystals, other random supercells moved it by 11 to 24%, and the ratio of the best direction to the worst by up to 37%.", "The strongest bonds set the cubic forces' share, which says little of a loosely held atom.", "The carriers' medians are weighted by the heat that each mode carries, and that of the free path needn't be the product of the other two. These medians follow whichever modes still carry the heat, so more scattering can raise them.", "The carriers' speed along a direction is only its part that way, and the figures that name no direction are of the mean.", "Branches are counted from the lowest at each wavevector.", "The phonons' mesh has 5,814 wavevectors, and a listed mode's share of the heat is that of all its equivalent wavevectors together. The modes nearest Γ also stand for the longer waves that the mesh misses, so their shares, and those of the lowest frequencies, depend on the mesh.", "The grains' walls are taken to scatter every phonon. The values by axis within one grain include tunnelling.", "The crystal is taken as perfectly ordered, and any mixing of its elements on one kind of site, as in a solid solution, would usually lower the conductivity, and greatly if their masses differ widely.", "The heat capacity and the diffusivity too are the vibrations' alone.", "The supercells' electrons are smeared by 0.2 eV, which weakens any anomaly that comes from the Fermi surface.", "Wavevectors q are in the reciprocal axes of the conventional cell.", "The values leave out spin–orbit coupling.", "The remaining notes are on the crystal's structure and ground state.", "The crystal lies 43 meV per atom above another structure of this formula, one from our own calculations in space group Pbca."], "structure": {"cell": {"a": 7.822, "b": 3.781, "c": 4.56, "beta": 93.5}, "sites": [["Au", "2a", 0, 0, 0], ["As", "2a", 0.3851, 0, 0.2935], ["Se", "2a", 0.6109, 0, 0.6789]], "relaxed_in": "r²SCAN+rVV10", "starting_structure": "a calculated one from the Alexandria database"}, "values": {"conductivity_W_per_m_K": 10, "conductivity_by_axis_W_per_m_K": {"a": 1.9, "b": 21, "c": 8.4}, "isotopically_pure_conductivity_W_per_m_K": 11, "conductivity_in_100_nm_grains_W_per_m_K": 6.4, "conductivity_by_axis_within_one_100_nm_grain_W_per_m_K": {"a": 1.1, "b": 13, "c": 5.0}, "frequency_below_which_heat_is_carried_in_100_nm_grains_cm-1": {"50%": 53, "90%": 86}, "percent_of_heat_by_the_lowest_three_branches_in_100_nm_grains": 92, "lattice_thermal_diffusivity_mm2_per_s": 5.9, "isochoric_heat_capacity_MJ_per_m3_K": 1.77, "heat_carriers": {"median_free_path_nm": 51, "median_speed_km_per_s": 1.7, "median_lifetime_ps": 25, "percent_of_heat_capacity_that_carries_half_the_heat": 3.9}, "heat_carriers_along_the_best_direction": {"median_speed_km_per_s": 1.5, "median_lifetime_ps": 24, "percent_of_heat_capacity_that_carries_half_the_heat": 3.0}, "heat_carriers_along_the_worst_direction": {"median_speed_km_per_s": 0.74, "median_lifetime_ps": 26, "percent_of_heat_capacity_that_carries_half_the_heat": 1.1}, "frequency_below_which_heat_is_carried_cm-1": {"50%": 46, "90%": 77}, "percent_of_heat_by_frequency_cm-1": {"0 to 10": 3, "10 to 20": 10, "20 to 30": 10, "30 to 40": 16, "40 to 50": 17, "50 to 60": 16, "60 to 70": 13, "70 to 80": 7, "80 to 90": 3, "90 to 100": 2, "over 100": 3}, "percent_of_heat_by_branch": {"1": 24, "2": 40, "3": 30, "4": 3, "5": 1, "6": 0, "7 to 9": 1}, "modes_that_carry_the_most_heat": [{"branch": 3, "at": "q = (0, 0, 1/17)", "equivalent_wavevectors": 2, "frequency_cm-1": 13, "speed_km_per_s": 3.1, "lifetime_ps": 320, "percent_of_heat": 1.3}, {"branch": 3, "at": "q = (1/9, 1/19, 0)", "equivalent_wavevectors": 4, "frequency_cm-1": 20, "speed_km_per_s": 3.7, "lifetime_ps": 110, "percent_of_heat": 1.1}, {"branch": 3, "at": "q = (0, 1/19, 0)", "equivalent_wavevectors": 2, "frequency_cm-1": 18, "speed_km_per_s": 3.9, "lifetime_ps": 160, "percent_of_heat": 1.1}, {"branch": 1, "at": "q = (1/9, 0, 0)", "equivalent_wavevectors": 2, "frequency_cm-1": 5, "speed_km_per_s": 1.6, "lifetime_ps": 930, "percent_of_heat": 1.1}, {"branch": 2, "at": "q = (0, 1/19, 1/17)", "equivalent_wavevectors": 4, "frequency_cm-1": 12, "speed_km_per_s": 1.9, "lifetime_ps": 350, "percent_of_heat": 1.0}, {"branch": 2, "at": "q = (1/9, 0, 0)", "equivalent_wavevectors": 2, "frequency_cm-1": 6, "speed_km_per_s": 2.0, "lifetime_ps": 450, "percent_of_heat": 0.8}, {"branch": 2, "at": "q = (1/9, 1/19, −1/17)", "equivalent_wavevectors": 4, "frequency_cm-1": 12, "speed_km_per_s": 1.6, "lifetime_ps": 400, "percent_of_heat": 0.7}, {"branch": 3, "at": "q = (1/9, 2/19, 0)", "equivalent_wavevectors": 4, "frequency_cm-1": 37, "speed_km_per_s": 3.6, "lifetime_ps": 78, "percent_of_heat": 0.6}], "heat_capacity_weighted_anharmonic_linewidth_percent_of_frequency": 0.75, "cubic_forces_at_classical_thermal_displacements_percent_of_harmonic": 19, "four_phonon_percent_of_heat_carrying_phonons_scattering": 10, "tunnelling_percent_of_conductivity": 0}, "ground_state": {"method": "r²SCAN+rVV10", "program": "dft", "energy_above_hull_meV_per_atom": 43, "magnetic_order": "none"}, "notes_on_the_results": {"notes": ["In r²SCAN+rVV10 the crystal has no gap, or one of under 0.1 eV. Heat that electrons carry, which is most of a good metal's, is left out, and so is their scattering of phonons. In our test, InAs, InSb and black phosphorus, whose calculated gaps are under 0.1 eV, came within 13% of their measured conductivities. Cu, TiC and θ-TaN came within 15% of the lattice's part in published calculations that have that scattering, but W was 4 times as high. Al was about 2 to 3.5 times as high as published even without it. TiN, HfN, TaC and NbC, which were checked for their high values, were 4 to 9 times as high as published lattice parts.", "The conductivity would be 17% higher without four-phonon scattering, and 15% lower in the relaxation-time approximation.", "Our own correction for the longest sound waves, which phono3py's mesh samples poorly, gives 5% of the conductivity.", "By the fitted force constants, the lowest optical mode at Γ is 102 cm⁻¹, with 43% of its kinetic energy on Au, 31% on Se and 26% on As; and the lowest mode of the waves that double the cell, at the zone-boundary point q = (1, 0, 0), is 29 cm⁻¹, moving the atoms mostly along b, with 60% of its kinetic energy on Au, 21% on As and 19% on Se. Under 40 cm⁻¹ the fit can be off by tens of cm⁻¹, and can hide a weak instability. A mode can be low because its atoms are heavy, so these shares needn't show which atom is held most loosely.", "A separate calculation of its harmonic spectrum, by frozen waves, found no imaginary mode at its own wavevectors."]}, "run_times": {"this_property": ["Drawing of randomly displaced supercells: 2 s on 4 vCPUs (AMD EPYC).", "r²SCAN+rVV10 single point, 256 runs: from 6 s (18 atoms, 36 k-points) to 69 s (30 atoms, 4×4×4 k-mesh) on 16 vCPUs, summing to 98 min.", "phono3py and FourPhonon, phonon Boltzmann transport with three-phonon scattering and randomly sampled four-phonon processes, after a fit of force constants to given forces (3 atoms, 5,814 three-phonon q-points): 7.7 min on 16 vCPUs (AMD EPYC).", "Together these used 28 vCPU-hours."]}}